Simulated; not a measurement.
{"formula": "ZnSiAsP", "space_group": "I2_12_12_1", "property": "point defect", "of": {"defect": "interstitial H"}, "method": {"name": "r²SCAN supercell at one k-point, searched from several starting structures in PBEsol, corrected for its size, and set against HSE06's band edges", "program": "VASP 6.6.1, with our DFT code for the band edges and the permittivity, and pydefect 0.10.1 for the correction", "known_error": "Hydrogen's levels were 0.07 eV from measured ones on average in eight semiconductors; formation energies were 0.5 eV off for Schottky and Frenkel pairs, nearly all in halides, and a like calculation of neutral oxygen vacancies was 0.8 eV off."}, "notes": ["Charges from +1 to −1 were calculated, in a supercell of 48 atoms whose images lie 10.2 Å apart. There, at one mean-value k-point, away from Γ, VASP relaxed eleven defect structures with PBEsol, and then, with r²SCAN, the best at each charge that the defect held. A relaxation stops, often at its first step in the second functional, once it is predicted to gain under 4 meV more in the first or 8 meV in the second, and that gain is counted. One that runs out of steps may have up to 50 meV left. The size correction (after Kumagai and Oba) uses a static permittivity of 11.9.", "H₂ is taken as no richer than at 1000 K and 1 bar, and all else is at 0 K.", "Only its likeliest places were calculated, so a lower one may have been missed. Only the nearest neighbours are listed, so longer bonds may be left out.", "The remaining notes are on the crystal's structure and ground state.", "The gap in r²SCAN is typically 20 to 30% too narrow, by our tests."], "structure": {"cell": {"a": 5.471, "b": 5.509, "c": 10.694}, "sites": [["Zn", "4c", 0, 0.25, 0.1175], ["Si", "4c", 0, 0.25, 0.6213], ["As", "4a", 0.26, 0, 0.25], ["P", "4b", 0.25, 0.5197, 0]], "relaxed_in": "r²SCAN", "starting_structure": "a calculated one from the Materials Project"}, "values": {"host_band_gap_eV": 1.81, "stable_charges": [1, -1], "transition_levels": [{"charges": "+1/-1", "above_valence_band_eV": 1.09, "below_conduction_band_eV": 0.72}], "formation_energy_with_fermi_level_at_valence_band_top_eV": {"+1": 0.8, "-1": 2.99}, "formation_energy_with_fermi_level_in_mid_gap_eV": 1.71, "growth_for_these_energies": {"favours_the_defect": "most", "chemical_potentials_from_elements_at_0_K_eV": {"H": -0.71}, "in_equilibrium_with": ["H₂ gas at 1000 K and 1 bar"]}}, "ground_state": {"method": "r²SCAN", "program": "our DFT code", "energy_above_hull_meV_per_atom": 8, "magnetic_order": "none"}, "notes_on_the_results": {"notes": ["Aligned by the mean electrostatic potential, HSE06's valence-band top lies 0.27 eV below r²SCAN's, and its conduction-band bottom 0.13 eV above r²SCAN's, whose gap is 1.41 eV with the supercell's settings. Unless it is said below, a deep level stays put while those edges move, so its depth changes by that edge's shift.", "The level (+1/−1) takes more than one electron at once (negative U), and there the charge 0 lies 0.69 eV higher by a hydrogen-like estimate.", "At a charge of +1, it has 1 P at 1.39 Å. At a charge of −1, it has 1 Si at 1.54 Å."]}, "run_times": {"this_property": ["Our DFT code, r²SCAN single point (8 atoms, 72 k-points): 11 s on 4 vCPUs (Intel Xeon Platinum 8259CL).", "Our DFT code, HSE06 single point with band energies (8 atoms, 5×5×5 k-mesh, bands at 3 k-points): 69 s on 16 vCPUs (AMD EPYC).", "Our DFT code, r²SCAN single point with band energies (8 atoms, 128 k-points, bands at 4 k-points): 10 s on 4 vCPUs (AMD EPYC).", "Our DFT code, r²SCAN DFPT Γ-point phonons, permittivity and Born charges with their ground state (8 atoms, 128 k-points, 432-point k-mesh for the density and further k-points of its own for the field's response): 43 s on 16 vCPUs (AMD EPYC).", "pydefect, finite-size charge corrections, 11 runs: 2 to 3 s each on 4 vCPUs, summing to 27 s.", "Its runs, timed or not, include those on the perfect crystal, and any on an element, but not those behind its hull of competing phases."]}}